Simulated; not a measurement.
{"formula": "Y4PdAg3", "space_group": "P4/mmm", "property": "electric field gradients and quadrupole couplings", "method": {"name": "r²SCAN", "program": "dft", "known_error": "In our tests on 74 crystals, 83 quadrupole couplings of various elements lay typically 10% from the measured ones, and within 25% four times in five, though small ones can be far off."}, "caution": "Some of these results are doubtful; see the notes after them.", "structure": {"cell": {"a": 3.583, "c": 14.454}, "sites": [["Y", "2g", 0, 0, 0.1175], ["Y", "2g", 0, 0, 0.3729], ["Pd", "1c", 0.5, 0.5, 0], ["Ag", "1d", 0.5, 0.5, 0.5], ["Ag", "2h", 0.5, 0.5, 0.2467]], "relaxed_in": "r²SCAN", "starting_structure": "a calculated one from the Alexandria database"}, "values": {"sites": null}, "ground_state": {"method": "r²SCAN", "program": "dft", "energy_above_hull_meV_per_atom": 11, "magnetic_order": "none"}, "notes_on_the_results": {"notes": ["The gradients are for atoms at rest. Vzz is the tensor's principal value of largest size, in 10²¹ V/m², and η its asymmetry. C_Q is the size of eQVzz/h, for ¹⁰⁵Pd, which has spin 5/2 and Q = +660 mb (Stone, IAEA, INDC(NDS)-0833, 2021). A site's number counts its element's sites in the structure's order. None is given as a value, since a gradient at Pd didn't settle.", "The gradient at Pd didn't settle, since its Vzz of about −0.46 changes by 0.21 on a coarser mesh of k-points.", "Vzz at other sites: Y1 +0.53, Y2 −0.65, Ag1 −0.51, Ag2 +0.32. Vzz at Ag is unsure, since it changes much with the k-points.", "At another element's site that isn't called unsure, a coarser mesh of k-points may change the gradient by up to a quarter, or by 0.04 × 10²¹ V/m² where it is small."]}, "run_times": {"this_property": ["r²SCAN single point with electric field gradients (8 atoms, 2,048 k-points): 13 s on 16 vCPUs (AMD EPYC).", "r²SCAN single point with electric field gradients (8 atoms, 972 k-points): 29 s on 4 vCPUs (AMD EPYC).", "Together these used 5.4 vCPU-minutes."]}}